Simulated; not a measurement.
{"formula": "Ba3In2Sn4", "space_group": "C2/m", "property": "orbital make-up of the electronic states", "method": {"name": "r²SCAN, with Löwdin's projections of the states", "program": "our DFT code", "known_error": "In our tests on 61 crystals, our DFT code and VASP agreed within 0.05 eV on a centre and 1 point on a share nine times in ten, but another choice of orbitals often changes a share by 10 to 60% of itself, and typically moves a centre by 0.1 eV, or by 0.3 for an early metal's d and 0.7 for a metal's p."}, "notes": ["Our DFT code projects the states on free atoms' orbitals, made orthogonal by Löwdin's method, and our own script averages over energy, so counts and shares are approximate.", "A shell's centre is the mean energy of the middle 80% of its filled states, over all its element's atoms, and its marks are the means around their 10% and 90% points. Its count includes its share of the bonds, so a formally empty shell has one too.", "Energies are from the Fermi level, and states are counted down to −17 eV. A shell may have gaps between its marks, so its centre is a mean and needn't be a level. Weight in a distant band can pull a mark far out, and the centre too.", "Densities of states are of both spins, and are converged to about 5%, except beside narrow peaks and in dips. Those at the Fermi level are averaged over about 0.1 eV, so beside a steep edge they take in its tail.", "The rest of the states lies in shells that aren't named, such as most elements' outer s, or in no orbital, as between the atoms. Most metals' empty p shells aren't projected on, so their neighbours' counts and shares take in part of that weight.", "The empty d shell of Ba is projected on for the shares, and not for the counts.", "The d shell of Ba is wide enough to take in part of the neighbours' states, so its weight at the Fermi level can be too high.", "These states are calculated without spin–orbit coupling, which would split Ba 5p, In 5p and Sn 5p."], "values": {"filled_shells": {"Ba 5p": {"electrons_per_atom": 6.0, "centre_eV": -14.26, "lower_mark_eV": -14.5, "upper_mark_eV": -14.0}, "In 5s": {"electrons_per_atom": 1.2, "centre_eV": -5.87, "lower_mark_eV": -8.8, "upper_mark_eV": -2.9}, "In 5p": {"electrons_per_atom": 2.2, "centre_eV": -3.29, "lower_mark_eV": -8.3, "upper_mark_eV": -1.0}, "Sn 5s": {"electrons_per_atom": 1.5, "centre_eV": -7.25, "lower_mark_eV": -9.0, "upper_mark_eV": -3.6}, "Sn 5p": {"electrons_per_atom": 3.3, "centre_eV": -2.16, "lower_mark_eV": -5.9, "upper_mark_eV": -0.7}}, "states_at_the_fermi_level_per_eV_per_atom": 0.13, "mean_states_per_eV_per_atom_in_ranges_from_the_fermi_level": {"−1.5 to 0 eV": 0.49, "−0.3 to 0 eV": 0.15, "0 to 0.3 eV": 0.12, "0 to 1.5 eV": 0.49}, "shares_at_the_fermi_level_percent": {"Sn 5p": 52, "Ba 5d": 30, "In 5p": 6, "In 5s": 4, "Sn 5s": 3, "the rest": 5}, "states_at_the_fermi_level_per_eV_per_atom_of_its_element": {"Ba 5d": 0.11, "In 5s": 0.02, "In 5p": 0.034, "Sn 5s": 0.009, "Sn 5p": 0.15}}, "structure": {"cell": {"a": 13.831, "b": 4.776, "c": 10.07, "beta": 110.71}, "sites": [["Ba", "2a", 0, 0, 0], ["Ba", "4i", 0.3884, 0, 0.3195], ["In", "4i", 0.2975, 0, 0.6593], ["Sn", "4i", 0.1011, 0, 0.3927], ["Sn", "4i", 0.2952, 0, 0.9548]], "relaxed_in": "r²SCAN", "starting_structure": "a calculated one from the Alexandria database"}, "ground_state": {"method": "r²SCAN", "program": "our DFT code", "energy_above_hull_meV_per_atom": 20, "magnetic_order": "none"}, "notes_on_the_results": {"notes": ["Within 1.5 eV of the Fermi level the density of states, per eV and atom and averaged over about 0.1 eV, is highest (0.76) at −0.90 eV. It stays above half of that from −2.88 to −0.48 eV, which reaches beyond those 1.5 eV. Within 1.5 eV of the Fermi level it is lowest (0.11) at +0.10 eV."]}, "run_times": {"this_property": ["Our DFT code, r²SCAN single point with density of states, 2 runs (9 atoms, 256 k-points, 1,575-point k-mesh for the density of states): 56 to 64 s each on 16 vCPUs (AMD EPYC).", "Of these, the runs added for the analysis of the shells (methods run: r²SCAN) used 17 vCPU-minutes.", "Of these, the runs added for the analysis of the Fermi level (methods run: r²SCAN) used 15 vCPU-minutes.", "A calculation may also rest on runs that weren't added for it."]}}